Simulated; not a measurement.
{"formula": "ZrTe", "space_group": "P-6m2", "property": "surface energy and work function", "of": {"face": "(1 1 -2 0)", "termination": "half a plane of ZrTe, with ZrTe at 1.90 Å beneath it as cut"}, "method": {"name": "r²SCAN on a slab", "program": "dft", "known_error": "In our r²SCAN tests, work functions were 0.2 eV too low on average and up to 0.7 (37 faces of 16 crystals), and five elements' mean surface energies within 21% of measurement; compounds' are untested."}, "notes": ["The surface stress is rough: in our test on one face of a metal, it went from 0.8 to 1.9 N/m with the mesh and the thickness.", "The cut leaves half of one plane on each side, and a face that ends in a whole plane can have very different values.", "The cut breaks 15.7 Zr–Te (2.93 Å) bonds per nm², for the two new faces together.", "The slab is bare and stoichiometric. A learned potential (PET-OMat) chose its cut and starting positions, from which r²SCAN relaxed it. A reconstruction may have been missed, and no other thickness was tried.", "The values leave out spin–orbit coupling."], "caution": "Some of these results are doubtful; see the notes after them.", "structure": {"cell": {"a": 3.806, "c": 3.869}, "sites": [["Zr", "1a", 0, 0, 0], ["Te", "1d", "1/3", "2/3", 0.5]], "relaxed_in": "r²SCAN", "starting_structure": "a measured one from the Crystallography Open Database", "slab": {"atoms": 32, "thickness_A": 15.2, "surface_cell": {"a": 3.87, "b": 13.18, "gamma": 90.0}}}, "values": {"surface_energy_J_per_m2": 1.2, "work_function_eV": 3.83, "tensile_surface_stress_averaged_over_directions_N_per_m": -0.6, "outer_atoms_move_out_from_slab_middle_A": {"Zr": -0.72, "Te": 0.38}}, "ground_state": {"method": "r²SCAN", "program": "dft", "energy_above_hull_meV_per_atom": 0, "magnetic_order": "none"}, "notes_on_the_results": {"notes": ["Relaxing moves Zr atoms by up to 1.1 Å, so the values are of a face that has rearranged, and may no longer end as it was cut.", "Another cut of this face gives 1.1 J/m².", "The remaining notes are on the crystal's structure and ground state.", "The ground state's bands, in r²SCAN, touch or overlap only slightly, and that functional can close a real gap."]}, "run_times": {"this_property": ["The learned potential PET-OMat, first guess at the structure, which DFT may not use (2 atoms): 9 s on 4 vCPUs (AMD EPYC).", "The learned potential PET-OMat, screening and relaxations of candidate slabs, 4 runs (at most 112 atoms): from 17 s (1 face) to 67 s (12 faces) on 16 vCPUs (AMD EPYC), summing to 2.1 min.", "r²SCAN relaxation in a fixed cell, 4 runs (cell with vacuum): from 79 s (10 atoms, 100 k-points, 6 steps) to 11 min (32 atoms, 30 k-points, 8 steps) on 16 vCPUs, summing to 15 min.", "r²SCAN single point, 3 runs (cell with vacuum): from 25 s (16 atoms, 126 k-points) to 2.5 min (32 atoms, 70 k-points) on 16 vCPUs (AMD EPYC), summing to 3.6 min.", "r²SCAN single point, 5 runs: from 34 s (2 atoms, 4,410 k-points) to 61 s (4 atoms, 2,450 k-points) on 4 vCPUs (AMD EPYC), summing to 3.8 min.", "Together these used 5.9 vCPU-hours.", "These runs were for 4 cuts of its faces together."]}}